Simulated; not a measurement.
{"formula": "NbRuTe4", "space_group": "Pmn2_1", "property": "Mössbauer parameters", "of": {"nucleus": "99Ru"}, "method": {"name": "r²SCAN+rVV10", "program": "dft", "known_error": "In our tests its isomer shifts missed 11 measured ones by 0.06 mm/s on average, of a range of 1.9."}, "notes": ["The parameters are for atoms at rest. Velocities are for the γ ray of 89.4 keV. The coupling is eQVzz, for the excited level's tabulated quadrupole moment Q of +231 mb (Stone, IAEA, INDC(NDS)-0833, 2021). A site's number counts its element's sites in the structure's order.", "The isomer shift is against Ru metal, from the density at the nucleus by a straight line that is fitted to the measured shifts of 11 sites. Four of those are complex ions, which we calculated in salts of our own choice. We haven't compared this nucleus's calculated couplings with measured ones.", "Spin–orbit coupling is left out, which can move the gradients at and beside Te. In our tests it moved some heavy elements' by next to nothing, and Bi's in Bi₂Se₃ by over half."], "values": {"sites": {"Ru1": {"isomer_shift_mm_per_s": -0.5, "quadrupole_coupling_mm_per_s": 0.29, "Vzz_1e21_V_per_m2": 3.68, "asymmetry": 0.04, "Vzz_axis": "along c"}, "Ru2": {"isomer_shift_mm_per_s": -0.5, "quadrupole_coupling_mm_per_s": 0.29, "Vzz_1e21_V_per_m2": 3.73, "asymmetry": 0.05, "Vzz_axis": "along c"}}, "mean_isomer_shift_mm_per_s": -0.5}, "structure": {"cell": {"a": 3.746, "b": 12.55, "c": 13.218}, "sites": [["Ru", "2a", 0, 0.0365, 0], ["Ru", "2a", 0, 0.2663, 0.4851], ["Nb", "2a", 0, 0.5523, 0.002], ["Nb", "2a", 0, 0.78, 0.4869], ["Te", "2a", 0, 0.0722, 0.3942], ["Te", "2a", 0, 0.1689, 0.8424], ["Te", "2a", 0, 0.344, 0.1039], ["Te", "2a", 0, 0.3962, 0.6463], ["Te", "2a", 0, 0.5719, 0.3893], ["Te", "2a", 0, 0.6908, 0.8474], ["Te", "2a", 0, 0.8424, 0.0892], ["Te", "2a", 0, 0.922, 0.6375]], "relaxed_in": "r²SCAN+rVV10", "starting_structure": "a guess, made by putting other elements into another crystal's structure, and relaxing or resizing it with learned potentials"}, "ground_state": {"method": "r²SCAN+rVV10", "program": "dft", "energy_above_hull_meV_per_atom": 39, "magnetic_order": "none"}, "notes_on_the_results": {"notes": ["At Ru1, a coarser mesh of k-points changes the quadrupole coupling by 0.02 mm/s.", "By Löwdin's projections, Ru1's d orbitals hold 7.45 electrons, and dxy + dx²−y² − (dxz + dyz)/2 − dz² is +0.06, with z along the axis of Vzz; Ru2's d orbitals hold 7.45 electrons, and dxy + dx²−y² − (dxz + dyz)/2 − dz² is +0.07, with z along the axis of Vzz. These counts move charge from anions to cations, so they compare only between sites with like neighbours, and to about 0.03 electron. A positive imbalance makes Vzz more positive, but uneven p orbitals, which aren't counted, often outweigh it."]}, "run_times": {"this_property": ["r²SCAN+rVV10 single point with electric field gradients, 2 runs (24 atoms): 70 s (144 k-points) and 2.6 min (312 k-points) on 16 vCPUs (Intel Xeon).", "r²SCAN+rVV10 single point (24 atoms, 144 k-points): 1.7 min on 16 vCPUs (Intel Xeon).", "Together these used 87 vCPU-minutes."]}}